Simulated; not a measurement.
{"formula": "Mg3ZnO4", "space_group": "Cm", "property": "doping limits", "method": {"name": "r²SCAN supercells of the charged native defects, at one k-point, corrected for their size, and set against HSE06's band edges", "program": "VASP 6.6.1, with our DFT code for the band edges and the permittivity, and pydefect 0.10.1 for the correction", "known_error": "Where two crystals' limits differed by 0.75 eV or more, the one with the lower value had reached the higher measured carrier density in 26 of 26 p-type pairs, mostly against three oxides, and 36 of 47 n-type ones, and in wide gaps the limits can be too hopeful by 0.7 eV or more."}, "notes": ["The limits are from vacancies of Mg, Zn and O; interstitial Mg, Zn and O; the antisites O on Mg, O on Zn, Mg on O and Zn on O. Of the sites of O, only three were calculated. Net charges are in brackets, with any spin. With its electrons paired, each is taken at its usual charges, or, if it has none, at growing charges of both signs, up to one that is too great for it, and beyond 4 only as far as its ions' full charges lead. Unpaired electrons are tried where one of those states has a level for them. A listed state needn't be the defect's stable one anywhere in the gap, and at a high charge may include carriers that the host traps beside it. The supercell has 72 atoms, and its images lie 9.8 Å apart. There, at one mean-value k-point, away from Γ, VASP relaxed 109 defect structures with PBEsol, and then, with r²SCAN, each defect's best at each charge that it held. A relaxation stops, often at its first step in the second functional, once it is predicted to gain under 4 meV more in the first or 8 meV in the second, and that gain is counted. One that runs out of steps may have up to 50 meV left. The size correction (after Kumagai and Oba) uses a static permittivity of 5.9 to 7.2 by axis.", "A limit is the Fermi level at which the first of these native defects costs nothing, and says nothing of whether a dopant dissolves or is shallow.", "The remaining notes are on the crystal's structure and ground state.", "The gap in r²SCAN is typically 20 to 30% too narrow, by our tests."], "caution": "Some of these results are doubtful; see the notes after them.", "values": {"host_band_gap_eV": 4.32, "p_type_limit_above_valence_band_eV": 0.24, "n_type_limit_below_conduction_band_eV": -0.85, "growth_for_these_limits": "the best for each doping", "are_only_lower_bounds": true}, "structure": {"cell": {"a": 11.656, "b": 3.274, "c": 5.655, "beta": 119}, "sites": [["Mg", "2a", 0, 0, 0], ["Mg", "2a", 0.2488, 0, 0.915], ["Mg", "2a", 0.498, 0, 0.5028], ["Zn", "2a", 0.7461, 0, 0.4172], ["O", "2a", 0.0554, 0, 0.723], ["O", "2a", 0.3032, 0, 0.3046], ["O", "2a", 0.5503, 0, 0.2197], ["O", "2a", 0.8053, 0, 0.8086]], "relaxed_in": "r²SCAN", "starting_structure": "an ordered model of a disordered alloy, made by putting other elements into a structure from the Materials Project or the Crystallography Open Database and relaxing it with the learned potential PET-OMat"}, "ground_state": {"method": "r²SCAN", "program": "our DFT code", "energy_above_hull_meV_per_atom": 82, "magnetic_order": "none"}, "notes_on_the_results": {"notes": ["Aligned by the mean electrostatic potential, HSE06's valence-band top lies 0.88 eV below r²SCAN's, and its conduction-band bottom 0.25 eV above r²SCAN's, whose gap is 3.20 eV with the supercell's settings. The chemical potentials are bounded by the crystal's competing phases, calculated in our DFT code with r²SCAN at 0 K, and by O₂ at 1000 K and 1 bar, with free energies from CODATA and the NIST-JANAF tables. Any lower form of its own formula is ignored. These energies put the crystal 82 meV per atom above its competing phases of other formulas, so it is taken as level with them, which narrows the chemical potentials' range or fixes them. No growth is in equilibrium with so unstable a crystal. Its own atoms' chemical potentials are on average 0.08 eV higher than those that are used, and one element's may be many times that, which could shift a limit either way.", "p-type limit: 0.24 eV, counted from the valence-band top into the gap. With the Fermi level there, the O vacancy (2+) costs nothing. This is with chemical potentials, counted from the elements at 0 K, of −4.85 eV for Mg, −2.17 eV for Zn and −1.10 eV for O, in equilibrium with O₂ gas at 1000 K and 1 bar, solid MgO from the Materials Project and solid ZnO from the Materials Project.", "In that growth, with the Fermi level at the valence-band top, the formation energies, in the order in which the donors would pin it, are −0.47 eV for the O vacancy (2+), 0.03 eV for interstitial Zn (2+), 0.17 eV for interstitial Mg (2+), 1.20 eV for Mg on O (4+), 1.31 eV for Zn on O (4+), 1.86 eV for Zn on O (3+, spin 1/2), 2.10 eV for Mg on O (3+, spin 1/2), 2.43 eV for Zn on O (2+), 3.40 eV for Mg on O (2+), 1.73 eV for the O vacancy (+, spin 1/2), 4.53 eV for O on Mg (2+), 3.90 eV for interstitial Zn (+, spin 1/2), 4.67 eV for O on Mg (+, spin 1/2) and 4.96 eV for O on Zn (+, spin 1/2). Around the O vacancy (2+), its 2 nearest Mg (at first 1.98 Å away) move by 0.4 to 0.6 Å outwards, and its 2 nearest Zn (at first 1.99 Å away) move about 0.45 Å outwards.", "n-type limit: −0.85 eV, counted from the conduction-band bottom into the gap, and so inside the band. Only with the Fermi level there would the Mg vacancy (2−) cost nothing. This is with chemical potentials, counted from the elements at 0 K, of −2.67 eV for Mg, 0.00 eV for Zn and −3.27 eV for O, in equilibrium with elemental Zn, solid MgO from the Materials Project and solid ZnO from the Materials Project.", "In that growth, with the Fermi level at the conduction-band bottom, the formation energies, in the order in which the acceptors would pin it, are 1.70 eV for the Mg vacancy (2−), 1.89 eV for the Zn vacancy (2−), 2.21 eV for interstitial O (2−), 5.90 eV for O on Mg (4−), 6.41 eV for O on Zn (4−), 6.05 eV for O on Mg (3−, spin 1/2), 6.14 eV for O on Zn (3−, spin 1/2), 5.95 eV for O on Mg (2−), 6.09 eV for O on Zn (2−), 9.74 eV for Zn on O (3−, spin 1/2), 3.39 eV for interstitial O (−, spin 1/2), 7.07 eV for Zn on O (2−), 3.76 eV for the Mg vacancy (−, spin 1/2), 3.84 eV for the Zn vacancy (−, spin 1/2), 6.11 eV for Zn on O (−, spin 1/2), 7.59 eV for O on Zn (−, spin 1/2) and 7.63 eV for O on Mg (−, spin 1/2). Where a defect costs more at a greater charge, by these energies it never takes that charge with the Fermi level in the gap. For Zn on O (4−) there is only a rough estimate from PBEsol, by which it would pin the Fermi level later. Around the Mg vacancy (2−), its 4 nearest O (at first 1.97 Å away) move by 0.2 to 0.5 Å outwards.", "HSE06 often falls short in a gap this wide. DD-RSH-CAM, a hybrid whose exact exchange follows the crystal's screening in r²SCAN, puts the band edges 6.4 eV apart, by our DFT code and without spin–orbit coupling. In oxides that is often 0.5 eV or more too wide. With its edges in place of HSE06's, the same defects would give a p-type limit of 1.85 eV and an n-type limit of −0.38 eV. In our tests on four oxides and nitrides, published n-type limits lay within about 0.2 eV of DD-RSH-CAM's, and three p-type ones between the two hybrids'.", "O on Mg (4+), O on Mg (3+), O on Zn (2+), O on Zn (4+) and O on Zn (3+) are left out, since each doesn't hold that charge here, and takes electrons from the valence band or from distant atoms. Mg on O (2−) and Mg on O (−) are left out, since each doesn't hold that charge here, and gives electrons to the conduction band or to distant atoms. Whether a defect holds a charge was tested only in PBEsol or r²SCAN, so a state that is left out might be held with the Fermi level between r²SCAN's band edge and HSE06's. Both limits lie beyond r²SCAN's own band edges, so such a state could pin the Fermi level sooner. A hole or an electron in a wide orbital that is made of a band's own states is taken to move with that band's edge from r²SCAN to HSE06. The formation energies above include that change, which is 0.25 eV for interstitial Zn (+, spin 1/2). Far inside a band, a charge state that wasn't calculated can form first. So may one that the defect doesn't hold at the band's edge. Such a limit can therefore be too hopeful, by up to about 1 eV.", "A self-trapped hole in the perfect crystal, which isn't counted here, costs nothing with the Fermi level 0.32 eV above the valence-band top, so by this method it pins the Fermi level there first.", "The remaining notes are on the crystal's structure and ground state.", "Another structure of this formula, one from the Materials Project in space group Pm-3m, lies 60 meV per atom below the crystal."]}, "run_times": {"this_property": ["Our DFT code, r²SCAN single point (8 atoms, 96 k-points): 5 s on 4 vCPUs (AMD EPYC).", "Our DFT code, HSE06 single point (8 atoms, 48 k-points): 14 s on 16 vCPUs (AMD EPYC).", "Our DFT code, r²SCAN single point with band energies (8 atoms, 225 k-points, bands at 4 k-points): 7 s on 4 vCPUs (AMD EPYC).", "Our DFT code, r²SCAN DFPT Γ-point phonons, permittivity and Born charges with their ground state (8 atoms, 96 k-points, further k-points of its own for the field's response): 18 s on 16 vCPUs (Intel Xeon).", "pydefect, finite-size charge corrections, 142 runs: 2 to 4 s each on 4 vCPUs, summing to 5.7 min.", "Our DFT code, r²SCAN DFPT permittivity and Born charges with their ground state (8 atoms, 96 k-points, further k-points of its own for the field's response): 8 s on 16 vCPUs (AMD EPYC).", "Our DFT code, RPA@r²SCAN dielectric matrix at one q-point with its ground state (8 atoms, 6 k-points, 847 empty bands, 150 eV screening cutoff): 17 s on 4 vCPUs (AMD EPYC).", "Our DFT code, DD-RSH-CAM single point (8 atoms, 48 k-points): 21 s on 16 vCPUs (AMD EPYC).", "Its runs, timed or not, include those on the perfect crystal, and any on an element, but not those behind its hull of competing phases."]}}